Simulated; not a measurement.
{"formula": "Y4PtSeS2", "space_group": "P2/m", "property": "band gap", "method": {"name": "HSE06, without phonons or spin–orbit coupling, but for the values that name the coupling", "program": "dft", "known_error": "In our tests HSE06 closed several narrow gaps, of up to 0.3 eV, and an optical one of 0.75 eV. A zero can also be false where the real crystal has a lower symmetry."}, "notes": ["The calculation keeps the crystal's symmetry, so it could miss a gap that needs orbitals or charges to order, or atoms to pair."], "values": {"band_gap_eV": 0.0, "band_gap_with_spin_orbit_eV": 0.0}, "structure": {"cell": {"a": 7.011, "b": 3.944, "c": 7.003, "beta": 109.12}, "sites": [["Y", "2m", 0.2399, 0, 0.7412], ["Y", "2n", 0.2393, 0.5, 0.2468], ["Pt", "1a", 0, 0, 0], ["Se", "1e", 0.5, 0.5, 0], ["S", "1f", 0, 0.5, 0.5], ["S", "1g", 0.5, 0, 0.5]], "relaxed_in": "r²SCAN", "starting_structure": "a calculated one from the Alexandria database"}, "ground_state": {"method": "r²SCAN", "program": "dft", "energy_above_hull_meV_per_atom": 35, "band_gap_eV": 0.0, "band_gap_with_spin_orbit_eV": 0.0, "magnetic_order": "none"}, "notes_on_the_results": {"notes": ["When HSE06 is made self-consistent with spin–orbit coupling, there is still no gap."]}, "run_times": {"this_property": ["HSE06 single point with band energies (8 atoms, 80 k-points, bands at 10 k-points): 22 s on 16 vCPUs (AMD EPYC).", "HSE06 single point (8 atoms, 80 k-points): 17 s on 16 vCPUs (AMD EPYC).", "r²SCAN+SOC single point with band energies (8 atoms, 144 k-points, with a search for the band edges over many further k-points): 24 s on 16 vCPUs (AMD EPYC).", "HSE06+SOC single point with band energies (8 atoms, 80 k-points, bands at 2 k-points): 2.5 min on 16 vCPUs (AMD EPYC).", "Together these used 56 vCPU-minutes."]}}